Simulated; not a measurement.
{"material": "amorphous SiO₂/largely crystalline HfO₂ with an oxide layer of 50% Lu and 50% Mo", "family": "dipole layers between amorphous silica and largely crystalline hafnia", "design": {"dopant": "Lu", "codopant": "Mo", "share": 50}, "added_cations_1e14_per_cm2": {"Lu": 3.63, "Mo": 3.63}, "method": "Learned potentials made this structure. NEP89 quenched the two films, and PET-MAD relaxed them, and then, with every mass set to 25 u, melted the middle of the stack at 5000 K, held it at 3200 K for 4.5 ps, cooled it to 1400 K in 9 ps and then to 100 K, and relaxed it. r²SCAN at 500 eV (PAW, Γ point, dipole correction) then relaxed it for up to 12 steps, towards 0.12 eV/Å. Atoms tagged 0 stayed where the potentials put them, and those tagged 2 moved as one body. The undoped stacks' and crystalline oxides' values were calculated beforehand in the DFT code, with the same PAW files. A threshold shift is the vacuum step of a blank, which is the same stack with a layer of HfO₂, less this stack's.", "check_against_measurements": "This method missed its check: for six elements, differences between mean shifts were 0.32 V off, where 0.25 was allowed and predicting no change gives 0.44. That supports a large change's direction, and not its size. The other quantities are unchecked. No measured shift was compared for Lu. No measured shift was compared for Mo.", "limits": "There is no silicon channel, gate metal or fixed charge, and the layer was put at the interface by hand. The potentials have no explicit long-range electrostatics. PET-MAD's energies favour large dipoles more than r²SCAN's do, so it probably exaggerates differences between layers. The slab's free faces can set its gap. The melt's height is fixed by an assumed volume for each oxide, which the added thickness mostly repeats.", "note": "This is one small glass. Its step scatters from glass to glass by 0.6 to 1.2 V, depending on the layer, so only the mean of many is a prediction. A state's shares are as the DFT code divides it among the atoms, and another division would give other shares.", "zero_of_the_shifts": "The blank only adds HfO₂ to HfO₂, which should shift nothing, yet its vacuum step lies 0.26 ± 0.05 V from that of the stack with no layer, for an unknown cause. So the zero of these shifts is unsure by about that much, and those from the blank were mostly more negative than the measured ones. This layer's mean shift is negative from the blank and positive from the stack with no layer, so the calculation doesn't show which way it moves a threshold.", "threshold_shift_of_all_cells_V": {"mean": -0.122, "standard_error": 0.081, "cells": 127, "mean_from_the_stack_with_no_layer": 0.147}, "r2SCAN": {"vacuum_step_hafnia_less_silica_eV": -2.169, "slab_gap_eV": 1.754, "highest_filled_state_shares": {"O": 0.83, "Si": 0.03, "Hf": 0.0, "Lu": 0.14, "Mo": 0.0}, "lowest_empty_state_shares": {"O": 0.38, "Si": 0.01, "Hf": 0.02, "Lu": 0.03, "Mo": 0.57}, "threshold_shift_V": 0.315, "largest_force_left_eV_per_angstrom": 0.049, "dopants": {"Lu": {"effective_coordination_number": 4.63, "oxygen_bond_angstrom": 2.149, "share_of_its_oxygens_on_Si": 0.47, "share_of_its_oxygens_on_Hf": 0.37}, "Mo": {"effective_coordination_number": 4.25, "oxygen_bond_angstrom": 1.803, "share_of_its_oxygens_on_Si": 0.17, "share_of_its_oxygens_on_Hf": 0.5}}, "Si_O_Si_bridges": 41, "oxygens_on_one_Si": 14, "O_O_bonds": 0}, "structure_from_the_learned_potentials": {"cell_angstrom": [10.5, 10.5, 30.0], "elements": "O O O O O O O O O O Si O O Si O Si O Si Si Si O O Si O Si Si O O O O O O O O O Si Si Si Si O O O O Si Si Si Si O O O O O O Si O Si Si Si O Si Si O O O Si O O O O O O O Hf O O Hf O O O Hf Hf O Hf O Hf Hf Hf Hf O Hf O O Hf O O O Hf Hf Hf O O O O O O O O O O O O Hf Hf O Hf Hf O O O Hf O O Hf O O O O O Hf O O O O O O Hf O O Hf O O O O Hf O O O Lu O O O Mo Mo Lu Lu Mo O O O O O O O O O Lu O O O Mo", "tags": "00000010100110011001011100111000000101111111001101010010101110101011111111121122221111221121212211222221111222121122121111112121212212212211222211111111111111111111111111", "positions_angstrom": [[5.554, 1.892, 6.258], [6.562, 4.452, 5.75], [10.26, 9.547, 7.696], [0.335, 1.472, 8.815], [4.855, 10.169, 7.623], [3.696, 0.195, 5.282], [6.784, 6.075, 15.082], [0.95, 10.071, 5.369], [2.484, 0.578, 11.721], [6.982, 8.707, 7.724], [5.445, 3.518, 6.553], [2.617, 10.093, 14.093], [6.766, 3.57, 12.186], [2.313, 3.588, 6.186], [0.058, 5.784, 7.961], [4.313, 6.374, 9.488], [1.143, 6.88, 15.783], [0.138, 5.9, 6.347], [1.889, 1.726, 8.418], [5.148, 8.277, 11.416], [4.656, 7.613, 8.528], [2.971, 5.619, 8.904], [7.882, 7.234, 15.195], [7.954, 4.059, 9.953], [2.177, 0.62, 5.742], [10.296, 10.442, 9.024], [8.096, 5.941, 11.77], [4.401, 9.43, 12.266], [5.776, 1.783, 13.822], [8.821, 9.131, 5.665], [3.919, 3.954, 6.095], [5.776, 3.847, 8.143], [0.394, 7.495, 5.997], [2.238, 0.575, 7.351], [6.264, 9.827, 5.482], [6.152, 2.068, 12.219], [7.304, 8.705, 6.11], [3.208, 1.899, 11.155], [1.303, 5.844, 9.134], [8.909, 7.154, 16.443], [8.864, 0.148, 9.856], [5.744, 5.596, 9.762], [1.929, 8.531, 12.09], [1.897, 5.525, 15.212], [7.601, 5.665, 6.193], [6.919, 4.729, 8.947], [8.36, 10.396, 11.382], [7.16, 0.911, 11.724], [7.612, 5.646, 7.815], [1.446, 4.314, 16.278], [9.173, 5.46, 5.746], [9.388, 3.635, 12.249], [2.057, 3.175, 7.734], [10.387, 9.056, 6.153], [0.619, 9.696, 10.195], [5.102, 0.3, 6.139], [8.65, 7.408, 12.202], [5.566, 8.991, 8.489], [0.791, 4.88, 10.26], [2.86, 9.785, 12.559], [8.12, 4.306, 11.583], [7.103, 7.134, 5.656], [4.044, 7.144, 10.911], [1.957, 2.213, 5.32], [0.888, 8.258, 10.886], [1.336, 4.87, 5.836], [5.778, 9.127, 10.116], [10.166, 7.482, 11.615], [2.533, 3.114, 11.88], [1.353, 7.393, 9.625], [2.984, 1.739, 9.566], [8.044, 8.831, 11.635], [3.292, 4.691, 17.501], [0.434, 1.174, 18.424], [8.266, 8.172, 21.123], [1.319, 7.262, 23.185], [4.344, 8.15, 14.927], [8.068, 4.566, 20.676], [8.319, 5.896, 24.661], [10.069, 4.597, 24.29], [4.821, 2.013, 23.188], [4.821, 5.893, 24.657], [10.351, 4.985, 20.829], [8.286, 1.461, 21.13], [2.921, 6.407, 20.261], [7.201, 10.056, 20.947], [6.567, 9.846, 24.287], [6.572, 4.6, 24.288], [8.063, 2.25, 18.107], [5.903, 4.732, 20.762], [6.568, 8.373, 22.895], [3.742, 9.053, 17.225], [1.318, 2.011, 23.19], [1.076, 7.05, 21.07], [1.318, 8.702, 24.71], [8.317, 0.644, 24.665], [10.489, 6.521, 17.448], [10.024, 8.28, 20.208], [10.067, 9.847, 24.288], [3.07, 3.123, 22.904], [10.069, 3.123, 22.902], [8.316, 8.703, 24.707], [4.822, 3.453, 24.715], [3.026, 8.378, 19.588], [6.162, 8.954, 17.804], [0.381, 8.373, 18.235], [0.713, 9.902, 20.435], [4.816, 0.644, 24.66], [10.069, 8.373, 22.898], [3.069, 8.374, 22.898], [2.593, 2.916, 18.16], [8.318, 7.261, 23.183], [1.788, 9.915, 18.717], [5.422, 9.166, 20.896], [4.818, 7.262, 23.184], [3.07, 4.597, 24.29], [8.822, 10.008, 19.448], [1.32, 5.892, 24.658], [6.316, 0.46, 19.344], [4.694, 9.657, 19.214], [1.353, 1.99, 21.078], [1.788, 4.524, 20.616], [1.365, 2.01, 16.757], [8.715, 7.48, 13.826], [8.32, 3.454, 24.715], [9.921, 3.293, 19.753], [10.066, 5.844, 22.703], [4.482, 4.106, 13.903], [8.319, 2.01, 23.19], [6.607, 4.51, 18.8], [1.318, 3.451, 24.718], [3.062, 0.595, 22.704], [3.303, 0.652, 19.402], [3.069, 5.846, 22.704], [10.065, 0.595, 22.705], [2.988, 2.798, 20.196], [4.819, 8.701, 24.711], [6.566, 0.595, 22.704], [10.12, 1.192, 20.342], [4.072, 4.737, 19.372], [1.316, 0.643, 24.662], [6.571, 5.845, 22.7], [6.572, 3.124, 22.901], [3.068, 9.848, 24.288], [1.693, 5.39, 13.676], [9.806, 6.307, 19.435], [9.421, 0.283, 12.666], [0.879, 4.23, 12.139], [4.82, 1.93, 11.355], [0.024, 9.477, 14.991], [5.393, 0.379, 15.979], [5.309, 9.154, 16.119], [8.3, 3.862, 18.766], [2.179, 8.843, 15.581], [7.676, 0.14, 17.764], [4.612, 2.729, 14.94], [3.472, 5.716, 15.711], [4.845, 6.452, 21.003], [9.222, 4.697, 17.518], [5.036, 3.447, 16.489], [1.849, 0.106, 16.757], [6.958, 8.623, 15.419], [4.83, 2.966, 21.054], [2.059, 6.035, 18.325], [0.121, 1.799, 15.095], [5.09, 6.267, 13.968], [8.301, 0.449, 15.555], [2.972, 2.173, 15.303], [5.989, 7.431, 12.495], [9.686, 0.388, 14.494]]}, "structure_after_r2SCAN": {"cell_angstrom": [10.5, 10.5, 30.0], "elements": "O O O O O O O O O O Si O O Si O Si O Si Si Si O O Si O Si Si O O O O O O O O O Si Si Si Si O O O O Si Si Si Si O O O O O O Si O Si Si Si O Si Si O O O Si O O O O O O O Hf O O Hf O O O Hf Hf O Hf O Hf Hf Hf Hf O Hf O O Hf O O O Hf Hf Hf O O O O O O O O O O O O Hf Hf O Hf Hf O O O Hf O O Hf O O O O O Hf O O O O O O Hf O O Hf O O O O Hf O O O Lu O O O Mo Mo Lu Lu Mo O O O O O O O O O Lu O O O Mo", "tags": "00000010100110011001011100111000000101111111001101010010101110101011111111121122221111221121212211222221111222121122121111112121212212212211222211111111111111111111111111", "positions_angstrom": [[5.554, 1.892, 6.258], [6.562, 4.452, 5.75], [10.26, 9.547, 7.696], [0.335, 1.472, 8.815], [4.855, 10.169, 7.623], [3.696, 0.195, 5.282], [6.789, 6.222, 15.144], [0.95, 10.071, 5.369], [2.43, 0.652, 11.756], [6.982, 8.707, 7.724], [5.445, 3.518, 6.553], [2.639, 10.1, 14.071], [6.776, 3.594, 12.173], [2.313, 3.588, 6.186], [0.058, 5.784, 7.961], [4.323, 6.376, 9.492], [1.164, 6.918, 15.756], [0.138, 5.9, 6.347], [1.889, 1.726, 8.418], [5.143, 8.308, 11.402], [4.656, 7.613, 8.528], [2.979, 5.623, 8.912], [7.914, 7.362, 15.2], [7.969, 4.08, 9.956], [2.177, 0.62, 5.742], [10.296, 10.442, 9.024], [8.073, 5.974, 11.78], [4.378, 9.485, 12.2], [5.888, 1.821, 13.847], [8.821, 9.131, 5.665], [3.919, 3.954, 6.095], [5.776, 3.847, 8.143], [0.394, 7.495, 5.997], [2.238, 0.575, 7.351], [6.264, 9.827, 5.482], [6.171, 2.089, 12.221], [7.304, 8.705, 6.11], [3.197, 1.942, 11.164], [1.311, 5.845, 9.115], [8.937, 7.314, 16.456], [8.859, 0.161, 9.84], [5.753, 5.599, 9.771], [1.927, 8.558, 12.075], [1.98, 5.605, 15.174], [7.601, 5.665, 6.193], [6.919, 4.729, 8.947], [8.373, 10.426, 11.367], [7.165, 0.933, 11.701], [7.612, 5.646, 7.815], [1.594, 4.336, 16.178], [9.173, 5.46, 5.746], [9.392, 3.699, 12.278], [2.057, 3.175, 7.734], [10.387, 9.056, 6.153], [0.605, 9.693, 10.202], [5.102, 0.3, 6.139], [8.669, 7.428, 12.197], [5.566, 8.991, 8.489], [0.788, 4.875, 10.231], [2.844, 9.825, 12.522], [8.124, 4.341, 11.577], [7.103, 7.134, 5.656], [4.062, 7.15, 10.917], [1.957, 2.213, 5.32], [0.89, 8.254, 10.874], [1.336, 4.87, 5.836], [5.8, 9.132, 10.11], [10.187, 7.452, 11.615], [2.558, 3.196, 11.866], [1.362, 7.39, 9.622], [2.98, 1.744, 9.578], [8.087, 8.858, 11.64], [3.396, 4.775, 17.458], [0.5, 1.324, 18.36], [8.326, 8.352, 21.084], [1.384, 7.444, 23.135], [4.45, 8.276, 14.921], [8.116, 4.664, 20.646], [8.384, 6.078, 24.611], [10.134, 4.779, 24.24], [4.886, 2.195, 23.138], [4.886, 6.076, 24.608], [10.423, 5.122, 20.801], [8.357, 1.621, 21.075], [2.97, 6.538, 20.192], [7.257, 10.237, 20.878], [6.632, 10.028, 24.237], [6.637, 4.782, 24.238], [8.102, 2.401, 18.09], [5.967, 4.884, 20.686], [6.633, 8.555, 22.846], [3.82, 9.184, 17.202], [1.383, 2.193, 23.14], [1.146, 7.209, 21.025], [1.383, 8.884, 24.66], [8.382, 0.826, 24.615], [10.52, 6.648, 17.429], [10.079, 8.432, 20.166], [10.132, 10.03, 24.238], [3.135, 3.305, 22.854], [10.134, 3.305, 22.852], [8.381, 8.885, 24.658], [4.888, 3.635, 24.665], [3.086, 8.509, 19.545], [6.241, 9.029, 17.795], [0.448, 8.492, 18.209], [0.751, 10.056, 20.391], [4.881, 0.826, 24.61], [10.134, 8.555, 22.848], [3.134, 8.556, 22.848], [2.656, 3.026, 18.123], [8.384, 7.443, 23.133], [1.836, 10.039, 18.683], [5.488, 9.324, 20.856], [4.883, 7.444, 23.134], [3.135, 4.779, 24.24], [8.866, 10.16, 19.376], [1.385, 6.074, 24.609], [6.351, 0.61, 19.276], [4.753, 9.789, 19.171], [1.403, 2.145, 21.026], [1.849, 4.664, 20.58], [1.468, 2.097, 16.677], [8.75, 7.507, 13.823], [8.385, 3.636, 24.665], [9.982, 3.465, 19.687], [10.131, 6.026, 22.653], [4.54, 4.123, 13.938], [8.384, 2.193, 23.14], [6.704, 4.757, 18.736], [1.384, 3.633, 24.668], [3.127, 0.777, 22.654], [3.356, 0.786, 19.371], [3.134, 6.028, 22.654], [10.13, 0.777, 22.655], [3.057, 2.911, 20.139], [4.884, 8.884, 24.661], [6.631, 0.778, 22.654], [10.181, 1.36, 20.254], [4.15, 4.848, 19.33], [1.381, 0.825, 24.612], [6.636, 6.028, 22.65], [6.637, 3.306, 22.851], [3.133, 10.031, 24.238], [1.84, 5.515, 13.626], [9.841, 6.447, 19.43], [9.447, 0.338, 12.636], [0.896, 4.324, 12.144], [4.804, 1.94, 11.419], [0.07, 9.565, 14.973], [5.504, 0.529, 16.054], [5.401, 9.28, 16.106], [8.366, 4.023, 18.712], [2.255, 8.888, 15.584], [7.708, 0.289, 17.678], [4.726, 2.756, 14.974], [3.537, 5.867, 15.698], [4.9, 6.596, 20.936], [9.312, 4.836, 17.454], [5.081, 3.54, 16.526], [1.886, 0.172, 16.724], [7.058, 8.796, 15.392], [4.9, 3.103, 21.007], [2.113, 6.123, 18.279], [0.281, 1.876, 14.979], [5.105, 6.327, 13.977], [8.406, 0.641, 15.528], [3.103, 2.144, 15.294], [5.995, 7.518, 12.516], [9.77, 0.487, 14.446]]}, "run_times": ["melt and quench of 2 cells with the learned potential PET-MAD, 64 runs (170 atoms): 2,502 to 6,261 s each on 4 vCPUs (AMD EPYC, Intel Xeon).", "r²SCAN relaxation, 128 runs (170 atoms): 121 to 1,230 s each on 16 vCPUs (AMD EPYC, Intel Xeon).", "HSE06 single point, 4 runs (170 atoms): 420 to 879 s each on 16 vCPUs (AMD EPYC)."]}